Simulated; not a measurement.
{"formula": "La3Au4In4", "space_group": "Immm", "property": "Mössbauer parameters", "of": {"nucleus": "197Au"}, "method": {"name": "r²SCAN", "program": "dft", "known_error": "Those of linear gold(I) were 11 to 38% too small, and those of square-planar gold(III) up to 1.9 mm/s off, most of all where the measured one is near zero."}, "notes": ["Spin–orbit coupling is left out, which can move the gradients at and beside Au and In. In our tests it moved some heavy elements' by next to nothing, and Bi's in Bi₂Se₃ by over half.", "The line was fitted to shifts from −1.47 to +2.45 mm/s, so one outside that range may be further off."], "structure": {"cell": {"a": 4.482, "b": 7.764, "c": 15.615}, "sites": [["La", "2a", 0, 0, 0], ["La", "4j", 0.5, 0, 0.3791], ["Au", "4h", 0, 0.1924, 0.5], ["Au", "4i", 0, 0, 0.22], ["In", "8l", 0, 0.3043, 0.329]], "relaxed_in": "r²SCAN", "starting_structure": "a calculated one from the Alexandria database"}, "values": {"sites": {"Au1": {"isomer_shift_mm_per_s": null, "quadrupole_splitting_mm_per_s": 2.24, "Vzz_1e21_V_per_m2": 19.2, "asymmetry": 0.78, "Vzz_axis": "along a"}, "Au2": {"isomer_shift_mm_per_s": null, "quadrupole_splitting_mm_per_s": -0.95, "Vzz_1e21_V_per_m2": -8.32, "asymmetry": 0.67, "Vzz_axis": "along a"}}}, "ground_state": {"method": "r²SCAN", "program": "dft", "energy_above_hull_meV_per_atom": 32, "magnetic_order": "none"}, "notes_on_the_results": {"notes": ["The parameters are for atoms at rest. Velocities are for the γ ray of 77.3 keV. The splitting has the sign of eQVzz, for the ground level's tabulated quadrupole moment Q of +547 mb (Stone, IAEA, INDC(NDS)-0833, 2021). A site's number counts its element's sites in the structure's order.", "At Au1 the isomer shift comes out as +5.16 mm/s.", "At Au2 the isomer shift comes out as +3.54 mm/s.", "By Löwdin's projections in the DFT code, Au1's d orbitals hold 9.58 electrons, and dxy + dx²−y² − (dxz + dyz)/2 − dz² is +0.01, with z along the axis of Vzz; Au2's d orbitals hold 9.58 electrons, and dxy + dx²−y² − (dxz + dyz)/2 − dz² is +0.02, with z along the axis of Vzz. These counts move charge from anions to cations, so they compare only between sites with like neighbours, and to about 0.03 electron. A positive imbalance makes Vzz more positive, but uneven p orbitals, which aren't counted, often outweigh it.", "The isomer shift is against a source in Pt, from the density at the nucleus by a straight line that is fitted to the measured shifts of 12 sites. It misses those by nearly a fifth of their range, so the shift isn't given as a value."]}, "run_times": {"this_property": ["r²SCAN single point with electric field gradients (11 atoms, 640 k-points): 1.9 min on 4 vCPUs (Intel Xeon).", "r²SCAN single point with electric field gradients on a coarser k-mesh as a check (11 atoms, 384 k-points): 35 s on 4 vCPUs (Intel Xeon).", "r²SCAN single point (11 atoms, 384 k-points): 17 s on 16 vCPUs (AMD EPYC).", "Together these used 14 vCPU-minutes."]}}